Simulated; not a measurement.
{"property": "hyperfine couplings of a paramagnetic defect, as ESR and ENDOR would see them", "host": "zinc-blende GaAs", "formula": "GaAs", "defect": "vanadium (V, which isn't a vacancy) on a site of Ga", "symbol": "V_Ga", "charge": 0, "spin_S": "1", "method": "Every coupling is calculated by DFT, and not measured, in the plane-wave PAW program VASP 6.6.1 (a patched build), with the tensors as in Szász, Hornos, Marsman and Gali (Phys. Rev. B 88, 075202). Each is under its method's name: the screened hybrid HSE06; DD-PBE0, an unscreened hybrid with a share of 1/ε∞ = 0.086 of exact exchange (with ε∞ from r²SCAN in our DFT code); the meta-GGA r²SCAN; or the GGA PBEsol. With less exact exchange a trapped carrier tends to spread further. The cell has 216 sites, on r²SCAN's lattice from our DFT code, with one mean-value k-point, a cutoff of 400 eV and the PAW files As_GW, Ga_GW and V_pv. The starting structure and the spin came from an earlier search over sites, shapes and spins, in r²SCAN and HSE06 in our DFT code. HSE06 relaxed it at that spin, aiming at forces under 0.05 eV/Å. Each method was then made self-consistent at that one structure and spin, from HSE06's orbitals. To show the one k-point's error, which is probably smaller in the hybrids, PBEsol was also run on a 2×2×2 Monkhorst–Pack mesh. The contact term includes VASP's perturbative term for the core's polarisation at V, which VASP finds with a GGA's potential in every method. It leaves out the frozen core's polarisation at As and Ga. No quadrupole coupling is given for Ga, as the field gradient there depends too much on the PAW file or on spin–orbit coupling. No zero-field splitting is given, since this method can't give one for spins on heavier atoms or on separate anions. The calculation is scalar-relativistic, with no spin–orbit coupling, and so has no g shift and no orbital term. It has no vibrations either. Nuclear spins, moments and abundances are from EasySpin's table, after Stone (IAEA INDC(NDS)-0658 and 0650). For V the quadrupole moment is from Stone's later table (INDC(NDS)-0833).", "lab_check": "For transition-metal guests' own nuclei, the method missed its check against 28 measured couplings: HSE06's median error in a coupling's size was 39%, with 8 within 30%. DD-PBE0's was 39%, r²SCAN's 51% and PBEsol's 48%. Even the 16 d³ and d⁵ ions of V to Fe, which have little orbital moment, were all too small in size in HSE06, by 30 to 57%. The 5 d⁷ and d⁸ ions of Co, Ni and Cu, whose orbital term is left out, were all too large, by 15 to 216%. For nuclei other than transition-metal guests' own, the method passed its check against 73 measured couplings of 45 centres: HSE06's median error in a coupling's size was 7%, with 65 within 30%. DD-PBE0's was 7%, r²SCAN's 10% and PBEsol's 19%. HSE06's median error in 16 measured quadrupole couplings' sizes was 8%, and 58 of 71 centres had the point group of their source's model. Signs weren't checked, and many of the measured values were read from abstracts or from others' tables. Another 8 measured centres have no finished calculation.", "known_error": "In tests in HSE06 on a few centres, the largest coupling of the atom with the most spin changed by up to 7% in a cell twice as large (5 centres, in SiC, AlN, Si₃N₄ and HfO₂), by up to 3% with a higher cutoff and finer grids (9 centres), and by under 1% when relaxed further (10). In the first two of those tests, weaker couplings changed by up to 11% and 6%. All of those were at the Γ point. For five more centres in smaller cells of InGaZnO₄, In₂O₃ and ZnO, three of them at a mean-value point, the higher cutoff and finer grids changed none by over 4%. In narrower gaps the spin reaches further, and the errors are larger: for Se⁺ in Si, in PBEsol, 512 sites on a mesh changed the nearest Si's coupling by about 20%, and a weaker one by over a factor of two. Each PAW file was tested on a few small radicals or free ions, against all-electron X2C in PySCF in the same functional, with the coupling's operator by our own code. Each isotope below has VASP's error in a for the worst test with s-like spin, and for the worst with pure p or d spin, whose a comes from polarisation alone, where there was such a test. Those errors are percentages of the all-electron HSE06 value, and a positive one lies on the side away from zero. With p or d spin, much of r²SCAN's and PBEsol's difference from HSE06 in a is this error in the core's treatment, so b and the atoms' spins compare the functionals more fairly. The field gradients weren't tested in that way. Quadrupole couplings of B, Zn, Ga, Ge and In may be somewhat off. Searching 47 defects again, with three times the random moves, found a state that was over 0.1 eV lower at 5 of their 154 stable charges (3%), all in oxides.", "definitions": "Couplings are for H = S·A·I, with the state's whole spin S, and include the sign of the isotope's magnetic moment. The isotropic part a is the contact term. The axial part b is half of the dipolar principal value of largest size, so an axial tensor has a + 2b along its axis and a − b across it. At g = 2, 28.0 MHz splits a line by 1 mT. Vzz is the electric field gradient's principal value of largest size, and η is |Vxx − Vyy|/|Vzz|. In the methods other than HSE06, b and Vzz are from the principal values whose axes lie nearest to HSE06's. An atom's spin is the net spin, in electrons, of all the space that is nearer to it than to any other atom, so a vacancy's is shared among its neighbours. The parts by angular momentum are those within its PAW sphere, which misses much of a diffuse orbital and can take in some of a neighbour's. Places are in Å from the defect's middle. They and the axes are in the Cartesian frame of the primitive cell below. A small v is a vacancy.", "notes": ["Spin lies in the d shell of V. Except in high-spin d⁵ and octahedral d³, the missing orbital term can change its couplings by up to a factor of three, or even their sign."], "structure_in_HSE06": {"in_words": "One V lies on a 4-fold site of Ga, with 4 As at 2.47 Å.", "atoms_as_element_x_y_z_spin": ["V 0.00 0.00 0.00 2.20", "As 1.42 -1.42 -1.43 -0.05", "As 1.42 1.44 1.42 -0.05", "As -1.43 1.43 -1.43 -0.05", "As -1.44 -1.42 1.42 -0.05"]}, "spin_on_all_atoms_by_element": {"HSE06": {"As": -0.24, "Ga": 0.05, "V": 2.2}, "DD-PBE0": {"As": -0.19, "Ga": 0.07, "V": 2.11}, "r²SCAN": {"As": -0.23, "Ga": 0.08, "V": 2.14}, "PBEsol": {"As": -0.15, "Ga": 0.09, "V": 2.05}, "PBEsol on the mesh": {"As": -0.15, "Ga": 0.1, "V": 2.05}}, "isotopes": {"⁵¹V": {"I": "7/2", "γ/2π_MHz/T": 11.213, "Q_barn": -0.052, "natural_abundance_percent": 99.75, "tests_on_radicals": {"with pure d spin": {"all_electron_a_in_HSE06_MHz": -278, "VASP's_error_percent": {"HSE06": 1, "PBEsol": 5}}}}, "⁷⁵As": {"I": "3/2", "γ/2π_MHz/T": 7.315, "Q_barn": 0.314, "natural_abundance_percent": 100.0, "tests_on_radicals": {"with s-like spin": {"all_electron_a_in_HSE06_MHz": 1127, "VASP's_error_percent": {"HSE06": 2, "r²SCAN": -3, "PBEsol": 3}}, "with pure p spin": {"all_electron_a_in_HSE06_MHz": -25.0, "VASP's_error_percent": {"HSE06": 43, "r²SCAN": 218, "PBEsol": -30}}, "VASP's_error_in_b_in_HSE06_percent": 1}}, "⁶⁹Ga": {"I": "3/2", "γ/2π_MHz/T": 10.248, "Q_barn": 0.171, "natural_abundance_percent": 60.108, "tests_on_radicals": {"with s-like spin": {"all_electron_a_in_HSE06_MHz": 1783, "VASP's_error_percent": {"HSE06": 1, "r²SCAN": -4, "PBEsol": 1}}, "with pure p spin": {"all_electron_a_in_HSE06_MHz": -310, "VASP's_error_percent": {"HSE06": 6, "r²SCAN": 39, "PBEsol": 2}}, "VASP's_error_in_b_in_HSE06_percent": 3}}}, "about_the_shells": "No symmetry was imposed on the runs. The approximate point group has those of the crystal's operations that keep the nearby atoms within 0.07 Å (0.2 Å in a flexible network, if its bonds match), and the main spins and their couplings within 15%, in HSE06 or on a mesh if one was run. Spins and tensors are averaged over it, since the supercell and its k-point often have less symmetry than the defect. Where they split like nuclei by more than that, the group found is too low. A shell is the nuclei of one element that lie about as far from the defect's middle and whose principal values match within about 5% of the largest, by symmetry or by chance. Its values are their mean, and its place, neighbours and axis are those of one of them. Only the defect's own atoms, those with the most spin and the most strongly coupled are given, and none that lies nearly as close to the defect's image in the next cell. The values are for one frozen structure, whose spin can be gathered on fewer atoms than ESR finds. A real centre that hops or tunnels between like distortions shows their average, and one on another of the host's sites may differ.", "approximate_point_group": "Td", "shells": [{"nucleus": "⁵¹V", "count": 1, "role": "the defect's own and the one with the most spin in HSE06", "place_Å": "0.00 0.00 0.00", "neighbours": "4 As at 2.47 Å", "spin_on_each_atom": {"HSE06": 2.196, "DD-PBE0": 2.114, "r²SCAN": 2.144, "PBEsol": 2.053, "PBEsol on the mesh": 2.053}, "spin_in_its_sphere_in_HSE06": {"s": 0.022, "p": 0.007, "d": 1.996}, "isotropic_a_MHz": {"HSE06": -53.6, "DD-PBE0": -49.7, "PBEsol": -49.1, "PBEsol on the mesh": -49.1}, "core's_part_of_a_in_HSE06_MHz": -264, "axial_b_MHz": {"HSE06": 0.0, "DD-PBE0": 0.0, "r²SCAN": 0.0, "PBEsol": 0.0, "PBEsol on the mesh": 0.0}, "principal_values_in_HSE06_MHz": [-53.6, -53.6, -53.6], "quadrupole_coupling_eQVzz/h_MHz": {"HSE06": 0.0, "DD-PBE0": 0.0, "r²SCAN": 0.0, "PBEsol": 0.0, "PBEsol on the mesh": 0.0}}, {"nucleus": "⁷⁵As", "count": 4, "place_Å": "1.42 -1.42 -1.43", "from_the_nearest_atom_with_the_most_spin_Å": 2.47, "neighbours": "3 Ga at 2.45 to 2.46 Å and 1 V at 2.47 Å", "spin_on_each_atom": {"HSE06": -0.052, "DD-PBE0": -0.04, "r²SCAN": -0.048, "PBEsol": -0.03, "PBEsol on the mesh": -0.03}, "spin_in_its_sphere_in_HSE06": {"s": -0.006, "p": -0.043, "d": 0.005}, "isotropic_a_MHz": {"HSE06": -53.4, "DD-PBE0": -43.9, "r²SCAN": -47.0, "PBEsol": -43.7, "PBEsol on the mesh": -43.7}, "axial_b_MHz": {"HSE06": -8.48, "DD-PBE0": -7.48, "r²SCAN": -8.15, "PBEsol": -7.08, "PBEsol on the mesh": -7.08}, "principal_values_in_HSE06_MHz": [-70.4, -44.9, -44.9], "axis_of_b_in_HSE06": "-0.58 0.58 0.58", "quadrupole_coupling_eQVzz/h_MHz": {"HSE06": -79.4, "DD-PBE0": -75.4, "r²SCAN": -76.1, "PBEsol": -72.8, "PBEsol on the mesh": -72.9}, "η_in_HSE06": 0.0}, {"nucleus": "⁶⁹Ga", "count": 12, "place_Å": "2.83 0.01 -2.84", "from_the_nearest_atom_with_the_most_spin_Å": 4.02, "neighbours": "4 As at 2.45 to 2.46 Å", "spin_on_each_atom": {"HSE06": 0.005, "DD-PBE0": 0.006, "r²SCAN": 0.007, "PBEsol": 0.008, "PBEsol on the mesh": 0.008}, "spin_in_its_sphere_in_HSE06": {"s": 0.003, "p": 0.004, "d": -0.001}, "isotropic_a_MHz": {"HSE06": 23.7, "DD-PBE0": 32.1, "r²SCAN": 33.1, "PBEsol": 41.3, "PBEsol on the mesh": 41.2}, "axial_b_MHz": {"HSE06": 0.86, "DD-PBE0": 0.91, "r²SCAN": 1.06, "PBEsol": 0.88, "PBEsol on the mesh": 0.88}, "principal_values_in_HSE06_MHz": [25.5, 22.9, 22.8], "axis_of_b_in_HSE06": "-0.66 -0.35 0.66"}, {"nucleus": "⁷⁵As", "count": 12, "place_Å": "4.25 -1.41 -4.26", "from_the_nearest_atom_with_the_most_spin_Å": 6.18, "neighbours": "4 Ga at 2.45 to 2.46 Å", "spin_on_each_atom": {"HSE06": -0.003, "DD-PBE0": -0.003, "r²SCAN": -0.003, "PBEsol": -0.003, "PBEsol on the mesh": -0.003}, "spin_in_its_sphere_in_HSE06": {"p": -0.002}, "isotropic_a_MHz": {"HSE06": -1.41, "DD-PBE0": -0.19, "r²SCAN": -0.72, "PBEsol": 0.79, "PBEsol on the mesh": 0.83}, "axial_b_MHz": {"HSE06": -0.63, "DD-PBE0": -0.57, "r²SCAN": -0.64, "PBEsol": -0.6, "PBEsol on the mesh": -0.6}, "principal_values_in_HSE06_MHz": [-2.66, -0.8, -0.77], "axis_of_b_in_HSE06": "-0.65 0.40 0.65", "quadrupole_coupling_eQVzz/h_MHz": {"HSE06": 1.47, "DD-PBE0": 1.86, "r²SCAN": 1.73, "PBEsol": 2.36, "PBEsol on the mesh": 2.34}}], "agreement_between_methods": {"about": "Each is against HSE06. The overlap is 1 − Σ|s − s′|/Σ(|s| + |s′|) over all atoms, and is 1 where their spins are the same. The counts and the mean are over the shells above that have a principal value of 5 MHz or more in HSE06, and the mean is of the changes' sizes, in the principal value whose axis lies nearest to that of HSE06's largest.", "DD-PBE0": {"overlap_of_the_atoms'_spins": 0.96, "shells_with_the_same_sign_of_a": "3 of 3", "same_strongest_shell": true, "mean_change_in_the_largest_principal_value_percent": 19}, "r²SCAN": {"overlap_of_the_atoms'_spins": 0.98, "shells_with_the_same_sign_of_a": "2 of 3", "same_strongest_shell": true, "mean_change_in_the_largest_principal_value_percent": 60}, "PBEsol": {"overlap_of_the_atoms'_spins": 0.94, "shells_with_the_same_sign_of_a": "3 of 3", "same_strongest_shell": true, "mean_change_in_the_largest_principal_value_percent": 32}}, "host_crystal": {"space_group": "F-43m", "primitive_cell_Å": ["2.8340 -2.8341 0.0000", "-2.8340 0.0000 -2.8340", "2.8340 2.8341 0.0000"], "supercell_matrix": [[3, 6, 3], [3, 0, 3], [3, 0, -3]], "nearest_image_Å": 17}, "run_times": ["a rough start in PBEsol or PBEsol+U, an HSE06 relaxation, and the couplings in HSE06 and then in the three other methods, and in PBEsol on a mesh, in VASP (216 atoms): 23,460 s on 32 vCPUs (AMD EPYC)."]}